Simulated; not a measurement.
{"formula": "La2Pd2Si3", "space_group": "Cmcm", "property": "optical response and colour of a metal", "method": {"name": "r²SCAN", "program": "dft", "known_error": "In our tests on 21 metals, its reflectance near 633 nm missed the measured one by 4 percentage points in the median, but by 19 to 28 in copper, TiN and AuAl₂, and in an earlier test by 38 in VN."}, "notes": ["The spectrum is that of independent particles, without local fields or spin–orbit coupling. The free electrons' damping isn't calculated, but taken as 0.1 eV. The transitions between bands are smeared by 0.1 eV, and their lifetimes, which would smooth peaks and dips, are left out.", "A reflectance is a flat surface's at normal incidence, and the colour is that of its mirror reflection in daylight. They and ε are means over polarisations. The film is free-standing and has that mean ε, and the sunlight is AM1.5G. The sphere is far smaller than the wavelength, and a value for a range is a mean over photon energy.", "r²SCAN misplaces the f levels of La, so the transitions from or to them are unreliable.", "The lowest plasmon is taken as the first energy at which ε₁ rises through zero with an ε₂ under 2, or under 5 if that zero is sharp. The strongest peak of energy loss can lie far higher. Over 8 eV ε₁ often grazes zero, so the plasmon can be many eV wide, and another zero could have counted. Its energy hasn't been tested against measurement."], "values": {"unscreened_plasma_energy_of_free_electrons_eV": 2.27, "least_unscreened_plasma_energy_over_polarisations_eV": 1.8, "polarisation_of_plasmon_and_onset": "along a", "lowest_plasmon_eV": 14.25, "interband_onset_eV": null, "reflectance_percent": {"450 nm": 48, "550 nm": 48, "633 nm": 48, "650 nm": 48}, "permittivity_at_633_nm": {"ε1": 6.1, "ε2": 18}, "interband_ε2": {"0.5 eV": 43, "0.75 eV": 31, "1 eV": 28, "1.25 eV": 28, "1.5 eV": 17, "2 eV": 18, "3 eV": 13, "5 eV": 8.9}, "colour_CIELAB": {"L*": 75, "a*": -1, "b*": 1, "C*": 1}, "sunlight_absorbed_by_an_opaque_piece_percent": 48, "daylight_through_a_10_nm_film_percent": 25, "width_of_hyperbolic_range_eV": 0.0, "absorption_of_a_small_sphere_in_water_um2_per_um3": {"400 to 700 nm": 15, "700 to 1350 nm": 5.8}, "mean_interband_ε2_from_800_to_2500_nm": 28}, "structure": {"cell": {"a": 4.382, "b": 18.427, "c": 6.993}, "sites": [["La", "4c", 0, 0.0557, 0.25], ["La", "4c", 0, 0.8442, 0.25], ["Pd", "8f", 0, 0.3053, 0.5481], ["Si", "4c", 0, 0.2242, 0.25], ["Si", "8f", 0, 0.4417, 0.0744]], "relaxed_in": "r²SCAN", "starting_structure": "a calculated one from the Alexandria database"}, "ground_state": {"method": "r²SCAN", "program": "dft", "energy_above_hull_meV_per_atom": 98, "magnetic_order": "none"}, "notes_on_the_results": {"notes": ["The free electrons' plasma energy is 2.27 eV (2.7 along a, 1.8 along b and 2.2 along c). The plasmon is given for light polarised along a, where the crystal conducts best. That polarisation's ε₁ first rises through zero at 0.86 eV, but with an ε₂ of 34 that is too damped to count as a plasmon. The lowest zero that is sharp, or has little loss, is the plasmon at 14.25 eV.", "For light polarised along a, the ε₂ of the transitions between bands is already over 1 at 0.3 eV, the lowest energy that is looked at, so no onset is given. A clear window, in which it stays under 1 just above the plasmon, is looked for only where the plasmon lies under 5 eV.", "At 633 nm, by axis, ε is 2.8 + 11i along a, 12 + 22i along b and 4.0 + 21i along c. Depending on the polarisation, it reflects 40% along a, 51% along b and 52% along c, a contrast of 12 points.", "The absorption of a small sphere of it in water has no strong, clear peak between 0.5 and 5 eV, but rises to 51 μm² per μm³ by 5 eV. The sphere's plasmon needs ε₁ near −3.5 and a small ε₂.", "From 4.21 eV to 5.52 eV, ε₁ is negative for one polarisation and positive for another, and that is the widest of several such stretches. But to count as hyperbolic it has to be larger in size than ε₂ in both, and no such range is 0.05 eV wide. Within that stretch it comes nearest at 5.21 eV, where ε is 1.9 + 9.7i along a, −0.49 + 8.5i along b and −1.9 + 9.3i along c."]}, "run_times": {"this_property": ["r²SCAN single point with independent-particle optics (14 atoms, 240 k-points, 120-point k-mesh for the optics, 220 bands, k·p interpolation between the k-points): 4.5 min on 4 vCPUs (Intel Xeon)."]}}